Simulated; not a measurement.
{"formula": "PdIBr", "space_group": "P2_1/c", "property": "orbital make-up of the electronic states", "method": {"name": "r²SCAN+rVV10, with Löwdin's projections of the states", "program": "our DFT code", "known_error": "In our tests on 61 crystals, our DFT code and VASP agreed within 0.05 eV on a centre and 1 point on a share nine times in ten, but another choice of orbitals often changes a share by 10 to 60% of itself, and typically moves a centre by 0.1 eV, or by 0.3 for an early metal's d and 0.7 for a metal's p."}, "notes": ["Our DFT code projects the states on free atoms' orbitals, made orthogonal by Löwdin's method, and our own script averages over energy, so counts and shares are approximate.", "A shell's centre is the mean energy of the middle 80% of its filled states, over all its element's atoms, and its marks are the means around their 10% and 90% points. Its count includes its share of the bonds, so a formally empty shell has one too.", "Energies are from the valence-band top, and states are counted down to −12 eV, or −17 for I 5p and Br 4p. A shell may have gaps between its marks, so its centre is a mean and needn't be a level. Weight in a distant band can pull a mark far out, and the centre too.", "The shares of the highest filled and the lowest empty state are means over any states that are degenerate with them. Those within 0.3 eV can differ, since a flatter band nearby can outweigh that state.", "The rest of the states lies in shells that aren't named, such as most elements' outer s, or in no orbital, as between the atoms. Most metals' empty p shells aren't projected on, so their neighbours' counts and shares take in part of that weight.", "These states are calculated without spin–orbit coupling, which would split Br 4p and I 5p."], "caution": "The crystal's structure or ground state is in some doubt; see the notes after the results.", "structure": {"cell": {"a": 6.46, "b": 8.271, "c": 6.687, "beta": 104.82}, "sites": [["Pd", "4e", 0.2349, 0.1221, -0.0007], ["I", "4e", 0.4673, 0.1593, 0.7366], ["Br", "4e", 0.0109, 0.5872, 0.2715]], "relaxed_in": "r²SCAN+rVV10", "starting_structure": "a calculated one from the Open Quantum Materials Database"}, "values": {"filled_shells": {"Pd 4d": {"electrons_per_atom": 9.0, "centre_eV": -2.19, "lower_mark_eV": -4.5, "upper_mark_eV": -0.6}, "I 5p": {"electrons_per_atom": 5.0, "centre_eV": -2.59, "lower_mark_eV": -4.8, "upper_mark_eV": -0.5}, "Br 4p": {"electrons_per_atom": 5.3, "centre_eV": -2.9, "lower_mark_eV": -4.9, "upper_mark_eV": -0.7}}, "shares_within_0.3_eV_of_the_valence_band_top_percent": {"Pd 4d": 41, "I 5p": 36, "Br 4p": 18, "the rest": 5}, "shares_within_0.3_eV_of_the_conduction_band_bottom_percent": {"Pd 4d": 42, "I 5p": 28, "Br 4p": 24, "the rest": 6}, "shares_of_the_highest_filled_state_percent": {"I 5p": 46, "Pd 4d": 41, "Br 4p": 7, "the rest": 6}, "shares_of_the_lowest_empty_state_percent": {"Pd 4d": 45, "Br 4p": 30, "I 5p": 18, "the rest": 7}}, "ground_state": {"method": "r²SCAN+rVV10", "program": "our DFT code", "energy_above_hull_meV_per_atom": 0, "magnetic_order": "none"}, "notes_on_the_results": {"notes": ["The remaining notes are on the crystal's structure and ground state.", "In our tests on compounds of Rh, Ir, Pd, Pt or Au with oxygen or a halogen, so narrow a gap in r²SCAN+rVV10 was typically 45 to 65% narrower than HSE06's, which may itself be too wide."]}, "run_times": {"this_property": ["Our DFT code, r²SCAN+rVV10 single point with density of states (12 atoms, 100 k-points, 567-point k-mesh for the density of states): 46 s on 16 vCPUs (Intel Xeon)."]}}